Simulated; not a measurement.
{"formula": "Rh4Sn3Bi", "space_group": "Pm", "property": "Mössbauer parameters", "of": {"nucleus": "119Sn"}, "method": {"name": "r²SCAN", "program": "dft", "known_error": "In our tests its isomer shifts missed 27 measured ones by 0.12 mm/s on average, and its splittings were typically a quarter off, and too large for tin(II)."}, "notes": ["The parameters are for atoms at rest. Velocities are for the γ ray of 23.87 keV. The splitting has the sign of eQVzz, for the excited level's tabulated quadrupole moment Q of −132 mb (Stone, IAEA, INDC(NDS)-0833, 2021). A site's number counts its element's sites in the structure's order.", "The isomer shift is against CaSnO₃ or SnO₂, from the density at the nucleus by a straight line that is fitted to the measured shifts of 27 sites. How well it ranks similar crystals hasn't been tested.", "Spin–orbit coupling is left out, which can move the gradients at and beside Sn and Bi. In our tests it moved some heavy elements' by next to nothing, and Bi's in Bi₂Se₃ by over half."], "values": {"sites": {"Sn1": {"isomer_shift_mm_per_s": 1.78, "quadrupole_splitting_mm_per_s": -0.76, "Vzz_1e21_V_per_m2": 9.15, "asymmetry": 0.17, "Vzz_axis": "at 86° to its shortest bond (to Rh)"}, "Sn2": {"isomer_shift_mm_per_s": 1.76, "quadrupole_splitting_mm_per_s": -0.62, "Vzz_1e21_V_per_m2": 7.33, "asymmetry": 0.32, "Vzz_axis": "at 81° to its shortest bond (to Rh)"}, "Sn3": {"isomer_shift_mm_per_s": 1.72, "quadrupole_splitting_mm_per_s": -0.59, "Vzz_1e21_V_per_m2": 7.04, "asymmetry": 0.24, "Vzz_axis": "at 76° to its shortest bond (to Rh)"}}, "mean_isomer_shift_mm_per_s": 1.75}, "structure": {"cell": {"a": 5.819, "b": 3.963, "c": 6.655, "beta": 90.11}, "sites": [["Rh", "1a", 0, 0, 0], ["Rh", "1a", 0.492, 0, 0.9294], ["Rh", "1b", 0.0092, 0.5, 0.44], ["Rh", "1b", 0.5071, 0.5, 0.507], ["Sn", "1a", 0.2885, 0, 0.3121], ["Sn", "1a", 0.794, 0, 0.6311], ["Sn", "1b", 0.2087, 0.5, 0.8051], ["Bi", "1b", 0.709, 0.5, 0.1316]], "relaxed_in": "r²SCAN", "starting_structure": "a guess, made by putting other elements into another crystal's structure, and relaxing or resizing it with learned potentials"}, "ground_state": {"method": "r²SCAN", "program": "dft", "energy_above_hull_meV_per_atom": 2, "magnetic_order": "none"}, "notes_on_the_results": {"notes": ["By Löwdin's projections, Sn1's valence shell holds 1.42 s and 2.52 p electrons, of which the p orbital along the axis of Vzz holds 0.79 electrons, and the two across it 0.86 each on average; Sn2's valence shell holds 1.41 s and 2.52 p electrons, of which the p orbital along the axis of Vzz holds 0.80 electrons, and the two across it 0.86 each on average; Sn3's valence shell holds 1.39 s and 2.53 p electrons, of which the p orbital along the axis of Vzz holds 0.81 electrons, and the two across it 0.86 each on average. These counts move charge from anions to cations, so they compare only between sites with like neighbours, and to about 0.03 electron. In our tests an imbalance of under 0.2 electron followed the gradient poorly. In a few test crystals an s electron was worth about +3.6 mm/s of shift, and a p electron −0.4."]}, "run_times": {"this_property": ["r²SCAN single point with electric field gradients, 2 runs (8 atoms): 28 s (1,210 k-points) and 57 s (2,520 k-points) on 16 vCPUs (AMD EPYC).", "r²SCAN single point (8 atoms, 540 k-points): 21 s on 16 vCPUs (AMD EPYC).", "Together these used 28 vCPU-minutes."]}}